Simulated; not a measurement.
{"formula": "Y3Sc2Al3", "space_group": "Immm", "property": "optical response and colour of a metal", "method": {"name": "r²SCAN", "program": "dft", "known_error": "In our tests on 21 metals, its reflectance near 633 nm missed the measured one by 4 percentage points in the median, but by 19 to 28 in copper, TiN and AuAl₂, and in an earlier test by 38 in VN."}, "notes": ["The spectrum is that of independent particles, without local fields or spin–orbit coupling. The free electrons' damping isn't calculated, but taken as 0.1 eV. The transitions between bands are smeared by 0.1 eV, and their lifetimes, which would smooth peaks and dips, are left out.", "A reflectance is a flat surface's at normal incidence, and the colour is that of its mirror reflection in daylight. They and ε are means over polarisations. The film is free-standing and has that mean ε, and the sunlight is AM1.5G. The sphere is far smaller than the wavelength, and a value for a range is a mean over photon energy.", "The lowest plasmon is taken as the first energy at which ε₁ rises through zero with an ε₂ under 2, or under 5 if that zero is sharp. The strongest peak of energy loss can lie far higher. Over 8 eV ε₁ often grazes zero, so the plasmon can be many eV wide, and another zero could have counted. Its energy hasn't been tested against measurement."], "values": {"unscreened_plasma_energy_of_free_electrons_eV": 2.98, "least_unscreened_plasma_energy_over_polarisations_eV": 2.24, "polarisation_of_plasmon_and_onset": "along b", "lowest_plasmon_eV": 13.28, "interband_onset_eV": null, "reflectance_percent": {"450 nm": 54, "550 nm": 58, "633 nm": 56, "650 nm": 55}, "permittivity_at_633_nm": {"ε1": 2.8, "ε2": 25}, "interband_ε2": {"0.5 eV": 19, "0.75 eV": 21, "1 eV": 27, "1.25 eV": 28, "1.5 eV": 28, "2 eV": 25, "3 eV": 15, "5 eV": 5.1}, "colour_CIELAB": {"L*": 80, "a*": -2, "b*": 2, "C*": 3}, "sunlight_absorbed_by_an_opaque_piece_percent": 44, "daylight_through_a_10_nm_film_percent": 19, "width_of_hyperbolic_range_eV": 0.0, "absorption_of_a_small_sphere_in_water_um2_per_um3": {"400 to 700 nm": 14, "700 to 1350 nm": 4.2}, "mean_interband_ε2_from_800_to_2500_nm": 25}, "structure": {"cell": {"a": 3.564, "b": 5.122, "c": 20.924}, "sites": [["Y", "2a", 0, 0, 0], ["Y", "4j", 0.5, 0, 0.3772], ["Sc", "4i", 0, 0, 0.2349], ["Al", "2c", 0.5, 0.5, 0], ["Al", "4j", 0.5, 0, 0.1253]], "relaxed_in": "r²SCAN", "starting_structure": "a calculated one from the Alexandria database"}, "ground_state": {"method": "r²SCAN", "program": "dft", "energy_above_hull_meV_per_atom": 39, "magnetic_order": "none"}, "notes_on_the_results": {"notes": ["The free electrons' plasma energy is 2.98 eV (3.0 along a, 3.6 along b and 2.2 along c). The plasmon is given for light polarised along b, where the crystal conducts best. That polarisation's ε₁ first rises through zero at 0.69 eV, but with an ε₂ of 19 that is too damped to count as a plasmon. The lowest zero that is sharp, or has little loss, is the plasmon at 13.28 eV.", "Up to 8 eV, the mean ε₂ of the transitions between bands has local peaks of 30 at 1.4 eV and 5.1 at 6.6 eV. For light polarised along b, the ε₂ of the transitions between bands is already over 1 at 0.3 eV, the lowest energy that is looked at, so no onset is given. A clear window, in which it stays under 1 just above the plasmon, is looked for only where the plasmon lies under 5 eV.", "At 633 nm, by axis, ε is 3.6 + 24i along a, 5.8 + 24i along b and −0.94 + 28i along c. Depending on the polarisation, it reflects 54% along a, 53% along b and 59% along c, a contrast of 6 points.", "The absorption of a small sphere of it in water has no strong, clear peak between 0.5 and 5 eV, but rises to 105 μm² per μm³ by 5 eV. The sphere's plasmon needs ε₁ near −3.5 and a small ε₂.", "From 1.92 eV to 2.28 eV, ε₁ is negative for one polarisation and positive for another, and that is the widest of several such stretches. But to count as hyperbolic it has to be larger in size than ε₂ in both, and no such range is 0.05 eV wide. Within that stretch it comes nearest at 2.10 eV, where ε is 0.80 + 26i along a, 3.4 + 24i along b and −3.4 + 24i along c."]}, "run_times": {"this_property": ["r²SCAN single point with independent-particle optics (8 atoms, 400 k-points, 112 bands, k·p interpolation between the k-points): 1.9 min on 4 vCPUs (AMD EPYC)."]}}